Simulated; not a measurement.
{"material": "amorphous Si₀.₈In₀.₂O₁.₉ on GaN", "family": "amorphous insulators on GaN and silicon carbide", "design": {"channel": "GaN", "host": "Si", "guest": "In", "share": 0.2, "nitrogen": 0}, "what": "one cell of amorphous Si₀.₈In₀.₂O₁.₉", "formula": "In8O76Si32", "method": "Quenched from the melt with the learned potential PET-MAD, which also gave the vibrations, and relaxed with its cell in r²SCAN (our DFT code). The gap with vibrations is from one snapshot, so its difference from the gap at rest is noisy. A gap is at Γ. It passes over one filled level for every 20 anions, and up to as many empty ones that are spread over fewer than ten atoms. The optical permittivity is from r²SCAN in VASP.", "check_against_measurements": {"summary": "Barriers for holes were compared with 18 photoemission values from three groups, mostly of simple oxides on GaN. A change of insulator within one group's values was 0.63 eV off, against 1.03 eV for predicting no change, but among the metal oxides alone it was hardly better than predicting no change. Barriers for electrons failed the same check (1.6 eV off, no better than no change), and oxynitrides, the interface's own dipole and the other properties are unchecked.", "properties": {"barrier for holes": {"bar": "missed, with an error in a change of 0.63 eV, where 0.5 was allowed and predicting no change gives 1.03", "least_change_taken_as_resolved": "0.65 eV"}}, "failed": {"barrier for electrons": "an error in a change of 1.63 eV, against a bar of 0.50 and 1.60 for predicting no change"}}, "known_limit": "Against 12 measured cases on GaN and SiC, ten of this method's conduction edges were within about 0.8 eV, as often high as low. MgO's was about 3 eV too low, and that of an oxide of Al and Ti 1.5 eV too high. So a change in the barrier for electrons between insulators was no better than predicting none.", "caveats": ["By our own rule, a cell is partly crystallised if its cations' strongest Bragg peak is over half a perfect crystal's. Glassy ones have 0.15 to 0.4 of it, and some lie between.", "The hybrid's gaps of these glasses can miss those of real films by about 2 eV either way. Silica's is 9.9 eV against a measured 8.9 (Afanas'ev and Stesmans, 2000), and MgO's barriers on GaN are 2.3 eV for holes and 0.1 for electrons, against a measured 1.2 and 2.8 (Supardan and colleagues, 2019)."], "quench_ps": 13.8, "partly_crystallised": false, "density_g_cm3": 2.729, "optical_permittivity_zz": 2.302, "gap_ev": {"r2scan": 3.391, "hse06": 4.561, "dielectric_dependent_pbe0": 7.274, "dielectric_dependent_pbe0_with_vibrations": 7.115}, "cations": {"In": {"anions_around": 4.125, "median_bond_angstrom": 2.032}, "Si": {"anions_around": 4.0, "median_bond_angstrom": 1.618}}, "largest_force_left_ev_angstrom": 0.038, "structure_from_learned_potential": {"lattice_angstrom": [[12.264, 0.0, 0.0], [0.0, 12.264, 0.0], [0.0, 0.0, 12.264]], "sites_fractional": [["O", 0.444, 0.3181, 0.1292], ["O", 0.0021, 0.1674, 0.8037], ["O", 0.0596, 0.8593, 0.5391], ["O", 0.1506, 0.5493, 0.0195], ["O", 0.2507, 0.4162, 0.4678], ["O", 0.7565, 0.114, 0.5003], ["O", 0.3166, 0.6872, 0.0021], ["Si", 0.5911, 0.4646, 0.4734], ["O", 0.5274, 0.5229, 0.1573], ["O", 0.8124, 0.659, 0.1431], ["O", 0.654, 0.6739, 0.9115], ["O", 0.5656, 0.5309, 0.3606], ["O", 0.4968, 0.6934, 0.7566], ["O", 0.2733, 0.8935, 0.9652], ["Si", 0.3555, 0.809, 0.0279], ["O", 0.4756, 0.8345, 0.9843], ["Si", 0.5353, 0.9253, 0.9051], ["Si", 0.155, 0.8463, 0.6404], ["O", 0.0343, 0.0757, 0.4953], ["O", 0.1586, 0.0534, 0.8997], ["O", 0.0873, 0.1515, 0.1008], ["Si", 0.2146, 0.2699, 0.6521], ["Si", 0.2632, 0.7213, 0.4617], ["Si", 0.9529, 0.8949, 0.0894], ["Si", 0.7496, 0.9866, 0.4978], ["O", 0.8, 0.432, 0.9376], ["Si", 0.3952, 0.8044, 0.2738], ["O", 0.3642, 0.6395, 0.4763], ["O", 0.6908, 0.7882, 0.2688], ["In", 0.1791, 0.9959, 0.0592], ["Si", 0.8878, 0.1925, 0.7417], ["Si", 0.2733, 0.5668, 0.9741], ["O", 0.9332, 0.0201, 0.0381], ["O", 0.8274, 0.8867, 0.816], ["O", 0.8782, 0.1632, 0.1901], ["O", 0.0907, 0.5225, 0.231], ["In", 0.8012, 0.6767, 0.9823], ["O", 0.6989, 0.3942, 0.4792], ["O", 0.94, 0.8032, 0.9929], ["O", 0.477, 0.2303, 0.9376], ["Si", 0.8149, 0.9724, 0.7199], ["O", 0.9401, 0.9745, 0.6645], ["In", 0.9672, 0.8018, 0.8243], ["O", 0.9169, 0.2104, 0.6163], ["O", 0.9709, 0.4473, 0.0636], ["In", 0.2927, 0.9835, 0.8102], ["O", 0.3584, 0.488, 0.6418], ["O", 0.9207, 0.2467, 0.0017], ["O", 0.8843, 0.6524, 0.8288], ["Si", 0.4273, 0.2084, 0.0593], ["Si", 0.0058, 0.2057, 0.5185], ["Si", 0.8695, 0.3692, 0.0322], ["In", 0.462, 0.6313, 0.6113], ["O", 0.8859, 0.7107, 0.3408], ["O", 0.2915, 0.1793, 0.065], ["O", 0.951, 0.2677, 0.4194], ["O", 0.5966, 0.5532, 0.5695], ["Si", 0.6174, 0.7301, 0.798], ["O", 0.2948, 0.804, 0.3616], ["O", 0.15, 0.2655, 0.9274], ["Si", 0.9751, 0.9674, 0.5373], ["Si", 0.3581, 0.3938, 0.5359], ["O", 0.3481, 0.4777, 0.0331], ["O", 0.6976, 0.2325, 0.2933], ["O", 0.2792, 0.5466, 0.8424], ["O", 0.8007, 0.0967, 0.764], ["Si", 0.8159, 0.7512, 0.2373], ["In", 0.2086, 0.512, 0.3438], ["O", 0.2129, 0.1708, 0.7421], ["O", 0.4472, 0.0046, 0.8476], ["O", 0.8691, 0.8641, 0.1848], ["O", 0.7746, 0.5, 0.7324], ["O", 0.6604, 0.9379, 0.416], ["Si", 0.5203, 0.3439, 0.8788], ["O", 0.1463, 0.6574, 0.4341], ["In", 0.9754, 0.7032, 0.4742], ["O", 0.7116, 0.7048, 0.7063], ["Si", 0.9486, 0.1439, 0.0821], ["O", 0.491, 0.8878, 0.3063], ["O", 0.1174, 0.2572, 0.5672], ["Si", 0.6089, 0.059, 0.0978], ["O", 0.4816, 0.101, 0.1111], ["O", 0.9017, 0.6491, 0.6135], ["O", 0.8714, 0.9306, 0.4654], ["O", 0.839, 0.3042, 0.7833], ["O", 0.545, 0.4293, 0.9748], ["Si", 0.4734, 0.5603, 0.2729], ["O", 0.0764, 0.8997, 0.1368], ["O", 0.6332, 0.3465, 0.8103], ["Si", 0.125, 0.1674, 0.8415], ["O", 0.2052, 0.9607, 0.6755], ["Si", 0.0915, 0.4728, 0.1114], ["O", 0.3402, 0.8409, 0.1564], ["O", 0.4139, 0.3788, 0.8092], ["O", 0.4779, 0.3905, 0.488], ["O", 0.1603, 0.3561, 0.1213], ["O", 0.6437, 0.9865, 0.2008], ["Si", 0.6231, 0.898, 0.297], ["Si", 0.7583, 0.2281, 0.1819], ["Si", 0.313, 0.4482, 0.7622], ["Si", 0.1747, 0.2466, 0.0549], ["O", 0.6164, 0.9936, 0.984], ["In", 0.7813, 0.2624, 0.4328], ["O", 0.1051, 0.7809, 0.7418], ["O", 0.3336, 0.2767, 0.5968], ["O", 0.7882, 0.3485, 0.1328], ["O", 0.205, 0.378, 0.7307], ["O", 0.3567, 0.5026, 0.2747], ["O", 0.7299, 0.943, 0.6231], ["Si", 0.8171, 0.6247, 0.7123], ["Si", 0.4662, 0.4405, 0.0794], ["O", 0.2501, 0.7786, 0.5799], ["O", 0.6878, 0.1641, 0.0883], ["Si", 0.7563, 0.3992, 0.8142], ["O", 0.4548, 0.6904, 0.2598], ["O", 0.606, 0.8622, 0.8154]]}, "structure_after_r2scan": {"lattice_angstrom": [[11.746, -0.005, -0.181], [-0.005, 12.606, 0.202], [-0.181, 0.202, 12.472]], "sites_fractional": [["O", 0.4499, 0.3097, 0.1262], ["O", 0.0007, 0.1783, 0.7954], ["O", 0.053, 0.8653, 0.5372], ["O", 0.1467, 0.5413, 0.0228], ["O", 0.2455, 0.4279, 0.4818], ["O", 0.724, 0.1172, 0.4948], ["O", 0.3102, 0.6809, 0.9936], ["Si", 0.6017, 0.4748, 0.4737], ["O", 0.5321, 0.5083, 0.1633], ["O", 0.8122, 0.6673, 0.1499], ["O", 0.6565, 0.6786, 0.9194], ["O", 0.5728, 0.5395, 0.361], ["O", 0.4926, 0.6918, 0.7613], ["O", 0.2584, 0.8841, 0.9544], ["Si", 0.344, 0.8003, 0.02], ["O", 0.4712, 0.8286, 0.9867], ["Si", 0.5345, 0.921, 0.9144], ["Si", 0.1595, 0.8534, 0.6331], ["O", 0.0367, 0.0774, 0.4917], ["O", 0.1582, 0.0582, 0.8971], ["O", 0.0905, 0.1473, 0.098], ["Si", 0.2175, 0.2736, 0.6533], ["Si", 0.2658, 0.7199, 0.4619], ["Si", 0.9581, 0.8996, 0.0913], ["Si", 0.7305, 0.9929, 0.4986], ["O", 0.8023, 0.4153, 0.9273], ["Si", 0.3878, 0.7913, 0.2608], ["O", 0.3727, 0.6436, 0.4841], ["O", 0.695, 0.7907, 0.2799], ["In", 0.1941, 0.9994, 0.0551], ["Si", 0.8816, 0.1973, 0.729], ["Si", 0.2701, 0.5613, 0.9725], ["O", 0.925, 0.0207, 0.0426], ["O", 0.8321, 0.8966, 0.8136], ["O", 0.8857, 0.1633, 0.1933], ["O", 0.09, 0.5074, 0.2296], ["In", 0.8103, 0.6895, 0.9912], ["O", 0.7085, 0.3981, 0.4747], ["O", 0.9466, 0.8128, 0.9951], ["O", 0.4869, 0.2283, 0.9402], ["Si", 0.8131, 0.9802, 0.7166], ["O", 0.9396, 0.983, 0.6589], ["In", 0.9753, 0.8096, 0.8275], ["O", 0.9096, 0.2041, 0.6041], ["O", 0.9684, 0.4339, 0.0649], ["In", 0.2874, 0.9826, 0.8071], ["O", 0.3649, 0.4911, 0.6525], ["O", 0.9167, 0.2385, 0.9999], ["O", 0.8915, 0.662, 0.8381], ["Si", 0.4355, 0.2034, 0.0583], ["Si", 0.0058, 0.2028, 0.5125], ["Si", 0.8665, 0.3571, 0.0282], ["In", 0.4782, 0.6293, 0.6172], ["O", 0.898, 0.714, 0.3438], ["O", 0.2955, 0.1734, 0.0621], ["O", 0.9473, 0.2639, 0.4127], ["O", 0.6174, 0.5607, 0.5658], ["Si", 0.6151, 0.7342, 0.8065], ["O", 0.2899, 0.7879, 0.3509], ["O", 0.1509, 0.2652, 0.9267], ["Si", 0.9704, 0.9739, 0.5339], ["Si", 0.3611, 0.405, 0.547], ["O", 0.3531, 0.4763, 0.0322], ["O", 0.6924, 0.2293, 0.2867], ["O", 0.2667, 0.5414, 0.8433], ["O", 0.7955, 0.1011, 0.7562], ["Si", 0.8213, 0.7547, 0.2418], ["In", 0.2038, 0.5154, 0.3509], ["O", 0.2202, 0.1775, 0.7456], ["O", 0.4442, 0.0063, 0.8633], ["O", 0.8755, 0.8633, 0.1855], ["O", 0.7771, 0.5107, 0.7398], ["O", 0.6406, 0.9334, 0.4215], ["Si", 0.5204, 0.3435, 0.8829], ["O", 0.1443, 0.6544, 0.4413], ["In", 0.9752, 0.7047, 0.4855], ["O", 0.7102, 0.7116, 0.716], ["Si", 0.9473, 0.1395, 0.0836], ["O", 0.4837, 0.8766, 0.2907], ["O", 0.1204, 0.2532, 0.5649], ["Si", 0.6152, 0.0488, 0.1018], ["O", 0.4844, 0.0933, 0.1092], ["O", 0.905, 0.6583, 0.6257], ["O", 0.8579, 0.9466, 0.4639], ["O", 0.8314, 0.3098, 0.7559], ["O", 0.5542, 0.4216, 0.9786], ["Si", 0.4752, 0.5561, 0.2695], ["O", 0.0876, 0.9092, 0.1371], ["O", 0.6253, 0.3551, 0.8026], ["Si", 0.1275, 0.1732, 0.8404], ["O", 0.2136, 0.9655, 0.6631], ["Si", 0.0935, 0.4609, 0.1133], ["O", 0.3258, 0.8297, 0.1455], ["O", 0.4013, 0.3763, 0.8236], ["O", 0.4827, 0.4079, 0.4964], ["O", 0.1671, 0.348, 0.1187], ["O", 0.6505, 0.9846, 0.2105], ["Si", 0.62, 0.8945, 0.3008], ["Si", 0.7588, 0.2222, 0.1809], ["Si", 0.3052, 0.4496, 0.7652], ["Si", 0.176, 0.2432, 0.0532], ["O", 0.6232, 0.9784, 0.9965], ["In", 0.7707, 0.2596, 0.4299], ["O", 0.1134, 0.7929, 0.7386], ["O", 0.3424, 0.2874, 0.6048], ["O", 0.7799, 0.3385, 0.1241], ["O", 0.1966, 0.3799, 0.7235], ["O", 0.3549, 0.4993, 0.282], ["O", 0.7199, 0.9501, 0.624], ["Si", 0.8202, 0.6328, 0.7236], ["Si", 0.4736, 0.4315, 0.0805], ["O", 0.2515, 0.7868, 0.5695], ["O", 0.6939, 0.1527, 0.0884], ["Si", 0.7562, 0.4006, 0.8048], ["O", 0.4507, 0.6816, 0.2429], ["O", 0.6004, 0.8621, 0.8221]]}, "run_times": ["r²SCAN and HSE06 on the channel's crystal in our DFT code (4 atoms): 11 s on 16 vCPUs (Intel Xeon).", "melt, quench and vibrations of the glass with PET-MAD, 6 runs (116 atoms): 4,463 to 4,695 s each on 4 vCPUs (AMD EPYC).", "r²SCAN relaxation of the glass in our DFT code, 6 runs (116 atoms): 132 to 743 s each on 16 vCPUs (AMD EPYC, Intel Xeon).", "levels of the glass in our DFT code, once with HSE06 and twice with dielectric-dependent PBE0, 6 runs (116 atoms): 223 to 407 s each on 16 vCPUs (AMD EPYC).", "melt and quench of the insulator on the channel with PET-MAD, 10 runs (293 atoms): 1,203 to 4,029 s each on 16 vCPUs (AMD EPYC).", "r²SCAN relaxation of the stack in our DFT code, 10 runs (383 atoms): 276 to 1,122 s each on 16 vCPUs (AMD EPYC, Intel Xeon)."]}